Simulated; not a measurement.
{"formula": "Ag3In2GaSe6", "space_group": "C2", "property": "relaxed structure and formation energy", "method": {"name": "r²SCAN+rVV10", "program": "dft", "known_error": "On compounds with a large volume per atom in our tests, it missed measured formation enthalpies by 0.06 eV per atom and volumes by 1.7% on average. Its competing phases and elements may have used any of our builds. Put on one zero, their energies agreed within 0.13 meV per atom in nine of ten, but about one magnetic run in fifty ended in another state."}, "notes": ["A learned potential took the relaxation's first steps, and DFT finished it. No distortion of lower symmetry was looked for, except any that an order of spins or orbitals brings, so the crystal may be unstable against one.", "The hull is built from a list of measured and predicted phases of these elements, in the same method. Most of those were relaxed by a learned potential and then loosely by DFT, which in a few left the potential's cell as it was.", "In our tests the cohesive energies of 22 transition metals missed by 0.4 eV per atom on average, and a compound carries its elements' errors in proportion.", "A label such as Ag1 counts that element's sites, in the structure's order.", "The formation energy is relative to fcc Ag, fcc In, α-Ga and trigonal Se.", "Our list of phases has no other structure of this formula, so none was compared.", "r²SCAN+rVV10 puts Cu's and Ag's filled d levels too high, so such a compound's gap is typically 0.6 to 1.1 eV too narrow, and can close."], "caution": "Some of these results are doubtful; see the notes after them.", "structure": {"cell": {"a": 8.586, "b": 11.496, "c": 13.589, "beta": 108.41}, "sites": [["Ag", "2a", 0, 0, 0], ["Ag", "2b", 0, 0.2489, 0.5], ["Ag", "4c", 0.1601, 0.4937, 0.3293], ["Ag", "4c", 0.1684, 0.7439, 0.8438], ["In", "2a", 0, 0.4964, 0], ["In", "2b", 0, 0.7429, 0.5], ["In", "4c", 0.1592, 0.9952, 0.3285], ["Ga", "4c", 0.1662, 0.2471, 0.8321], ["Se", "4c", 0.0678, 0.1306, 0.1672], ["Se", "4c", 0.0849, 0.8653, 0.6687], ["Se", "4c", 0.0949, 0.3652, 0.677], ["Se", "4c", 0.1, 0.6273, 0.1642], ["Se", "4c", 0.2417, 0.3685, 0.9851], ["Se", "4c", 0.2496, 0.6159, 0.5017]], "relaxed_in": "r²SCAN+rVV10", "before_relaxation": {"source": "a guess, made by putting other elements into another crystal's structure, and relaxing or resizing it with learned potentials", "space_group": "C2", "cell": {"a": 8.636, "b": 11.545, "c": 13.664, "beta": 108.36}, "sites": [["Ag", "2a", 0, 0, 0], ["Ag", "2b", 0, 0.2482, 0.5], ["Ag", "4c", 0.1595, 0.4952, 0.3285], ["Ag", "4c", 0.1681, 0.7454, 0.8418], ["In", "2a", 0, 0.4979, 0], ["In", "2b", 0, 0.7434, 0.5], ["In", "4c", 0.1598, 0.996, 0.3279], ["Ga", "4c", 0.1664, 0.2483, 0.833], ["Se", "4c", 0.0669, 0.1317, 0.1666], ["Se", "4c", 0.0843, 0.8669, 0.6676], ["Se", "4c", 0.0948, 0.3652, 0.6778], ["Se", "4c", 0.1, 0.6294, 0.1639], ["Se", "4c", 0.242, 0.3688, 0.9859], ["Se", "4c", 0.2489, 0.6162, 0.5021]]}}, "values": {"formation_energy_eV_per_atom": -0.502, "energy_above_hull_meV_per_atom": 2, "cohesive_energy_eV_per_atom": 3.34, "band_gap_eV": 0.51, "gap_is_direct": true, "least_direct_gap_eV": 0.51, "density_g_per_cm3": 5.72, "volume_Å3_per_atom": 26.51, "magnetic_order": "none", "dimensions_of_bonding": 3, "is_polar": true, "nearest_neighbours_Å": {"Ga–Se": 2.42, "In–Se": 2.58, "Ag–Se": 2.62}, "neighbours": {"Ag1, Ag2, Ag3 and Ag4": "4 Se at 2.62 to 2.66 Å [AgSe₄ tetrahedron, angles 102 to 120°]", "In1, In2 and In3": "4 Se at 2.58 to 2.61 Å [InSe₄ tetrahedron, angles 107 to 114°]", "Ga": "4 Se at 2.42 Å [GaSe₄ tetrahedron]", "Se1, Se3, Se4 and Se5": "1 Ga at 2.42 Å, 1 In at 2.60 to 2.61 Å and 2 Ag at 2.62 to 2.66 Å", "Se2 and Se6": "2 In at 2.58 to 2.59 Å and 2 Ag at 2.63 to 2.65 Å"}, "lowest_mixture_of_other_formulas": [{"formula": "AgInSe2", "space_group": "I-42d", "share_of_atoms": 0.667, "formation_energy_eV_per_atom": -0.499, "structure_is_from": "the Materials Project"}, {"formula": "AgGaSe2", "space_group": "I-42d", "share_of_atoms": 0.333, "formation_energy_eV_per_atom": -0.515, "structure_is_from": "the Materials Project"}], "energy_above_that_mixture_meV_per_atom": 2}, "notes_on_the_results": {"notes": ["With a gap as narrow as this crystal's, r²SCAN+rVV10 can put the wrong valley lowest, as it does in Ge.", "Through its 4 Se, Ag1 shares corners with 4 Ag (Ag–Se–Ag 101 to 104°), 4 In and 4 Ga. Through their 4 Se, Ag2 and Ag3 each share corners with 4 Ag (Ag–Se–Ag 104 to 108°), 6 In and 2 Ga. Through its 4 Se, Ag4 shares corners with 4 Ag (Ag–Se–Ag 101 to 107°), 5 In and 3 Ga. Through its 4 Se, In1 shares corners with 8 Ag and 4 Ga. Through its 4 Se, In2 shares corners with 8 Ag and 4 In (In–Se–In 109°). Through its 4 Se, In3 shares corners with 8 Ag, 2 In (In–Se–In 109°) and 2 Ga. Through its 4 Se, Ga shares corners with 8 Ag and 4 In.", "The relaxed crystal is itself among the listed phases, one built by analogy with a form of Cu₃In₂GaSe₆.", "No moments survive from a start with parallel spins.", "The band gap is direct, at Γ."]}, "run_times": {"relaxation_and_ground_state": ["The learned potential PET-MAD, first guess at the structure, which DFT may not use (24 atoms): 12 s on 4 vCPUs (AMD EPYC).", "r²SCAN+rVV10 single point, 3 runs (24 atoms): from 28 s (18 k-points, spin-polarised) to 35 s (72 k-points) on 16 vCPUs (AMD EPYC), summing to 98 s.", "r²SCAN+rVV10 relaxation (24 atoms, 45 k-points, 5 steps): 60 s on 16 vCPUs (AMD EPYC).", "r²SCAN+rVV10 single point with band energies, 2 runs (24 atoms, 45 k-points): 30 s (bands at 5 k-points) and 63 s (bands at 75 k-points) on 16 vCPUs (AMD EPYC).", "Together these used 68 vCPU-minutes."]}}